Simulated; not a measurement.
{"formula": "C4H7ONICl", "space_group": "P-1", "property": "electric field gradients and quadrupole couplings", "method": {"name": "r²SCAN+rVV10", "program": "dft", "known_error": "In our tests on 74 crystals, 83 quadrupole couplings of various elements lay typically 10% from the measured ones, and within 25% four times in five, though small ones can be far off."}, "notes": ["The gradients are for atoms at rest. Vzz is the tensor's principal value of largest size. A coupling is the size of eQVzz/h, for the isotope's tabulated quadrupole moment Q (Stone, IAEA, INDC(NDS)-0833, 2021). A site's number counts its element's sites in the structure's order.", "Spin–orbit coupling is left out, which can move the gradients at and beside I. In our tests it moved some heavy elements' by next to nothing, and Bi's in Bi₂Se₃ by over half.", "Our tests had no ²H, and no ¹⁴N in a molecule. Where water or a CH₃, NH₃ or NH₄ group turns, a measured coupling is an average, and can be far smaller.", "The remaining notes are on the crystal's structure and ground state.", "In a crystal of molecules, the gap in r²SCAN+rVV10 was typically 35 to 45% narrower than by G₀W₀ in our tests."], "caution": "Some of these results are doubtful; see the notes after them.", "values": {"sites": {"C1": {"Vzz_1e21_V_per_m2": 3.19, "asymmetry": 0.46}, "C2": {"Vzz_1e21_V_per_m2": 1.34, "asymmetry": 0.54}, "C3": {"Vzz_1e21_V_per_m2": 3.59, "asymmetry": 0.62}, "C4": {"Vzz_1e21_V_per_m2": 3.16, "asymmetry": 0.41}, "H1": {"Vzz_1e21_V_per_m2": 2.71, "asymmetry": 0.04, "isotope": "2H", "quadrupole_coupling_size_MHz": 0.187, "highest_NQR_line_MHz": 0.142}, "H2": {"Vzz_1e21_V_per_m2": 2.75, "asymmetry": 0.06, "isotope": "2H", "quadrupole_coupling_size_MHz": 0.19, "highest_NQR_line_MHz": 0.146}, "H3": {"Vzz_1e21_V_per_m2": 2.79, "asymmetry": 0.05, "isotope": "2H", "quadrupole_coupling_size_MHz": 0.193, "highest_NQR_line_MHz": 0.147}, "H4": {"Vzz_1e21_V_per_m2": 2.72, "asymmetry": 0.04, "isotope": "2H", "quadrupole_coupling_size_MHz": 0.188, "highest_NQR_line_MHz": 0.143}, "H5": {"Vzz_1e21_V_per_m2": 2.61, "asymmetry": 0.07, "isotope": "2H", "quadrupole_coupling_size_MHz": 0.18, "highest_NQR_line_MHz": 0.138}, "H6": {"Vzz_1e21_V_per_m2": 2.73, "asymmetry": 0.03, "isotope": "2H", "quadrupole_coupling_size_MHz": 0.189, "highest_NQR_line_MHz": 0.143}, "H7": {"Vzz_1e21_V_per_m2": 2.65, "asymmetry": 0.06, "isotope": "2H", "quadrupole_coupling_size_MHz": 0.183, "highest_NQR_line_MHz": 0.14}, "O": {"Vzz_1e21_V_per_m2": 10.7, "asymmetry": 0.81, "isotope": "17O", "quadrupole_coupling_size_MHz": 6.65, "highest_NQR_line_MHz": 1.81}, "N": {"Vzz_1e21_V_per_m2": -7.91, "asymmetry": 0.05, "isotope": "14N", "quadrupole_coupling_size_MHz": 3.91, "highest_NQR_line_MHz": 2.99}, "I": {"Vzz_1e21_V_per_m2": 183, "asymmetry": 0.02, "isotope": "127I", "quadrupole_coupling_size_MHz": 3044, "highest_NQR_line_MHz": 913}, "Cl": {"Vzz_1e21_V_per_m2": 28.7, "asymmetry": 0.01, "Vzz_axis": "towards a neighbouring I", "isotope": "35Cl", "quadrupole_coupling_size_MHz": 56.7, "highest_NQR_line_MHz": 28.3}}}, "structure": {"cell": {"a": 5.574, "b": 6.957, "c": 10.016, "alpha": 94.8, "beta": 105.97, "gamma": 107.57}, "sites": [["C", "2i", 0.0259, 0.31, 0.0358], ["C", "2i", 0.0601, 0.2942, 0.6616], ["C", "2i", 0.1023, 0.256, 0.8094], ["C", "2i", 0.1254, 0.5029, 0.1467], ["H", "2i", 0.1482, 0.7268, 0.3904], ["H", "2i", 0.1064, 0.4589, 0.2456], ["H", "2i", 0.1184, 0.1887, 0.6019], ["H", "2i", 0.1517, 0.2173, 0.0645], ["H", "2i", 0.1771, 0.7812, 0.9713], ["H", "2i", 0.1781, 0.4509, 0.6601], ["H", "2i", 0.3357, 0.5851, 0.1626], ["O", "2i", 0.2105, 0.129, 0.8557], ["N", "2i", 0.0238, 0.3609, 0.8971], ["I", "2i", 0.3921, 0.942, 0.7298], ["Cl", "2i", 0.4065, 0.2491, 0.3955]], "relaxed_in": "r²SCAN+rVV10", "starting_structure": "a measured one from the Crystallography Open Database"}, "ground_state": {"method": "r²SCAN+rVV10", "program": "dft", "energy_above_hull_meV_per_atom": 228, "magnetic_order": "none"}, "notes_on_the_results": {"notes": ["By Löwdin's projections, Cl's p orbital along the axis of Vzz holds 1.47 electrons, and the two across it 1.97 each on average. These counts move charge from anions to cations, so they compare only between sites with like neighbours, and to about 0.03 electron. In our tests such counts followed large changes of a gradient, but not always those of about 10%.", "Where the asymmetry is near 1, Vzz's sign and axis say little."]}, "run_times": {"this_property": ["r²SCAN+rVV10 single point with electric field gradients (30 atoms, 126 k-points): 16 s on 16 vCPUs (Intel Xeon).", "r²SCAN+rVV10 single point (30 atoms, 126 k-points): 34 s on 16 vCPUs (Intel Xeon).", "Together these used 13 vCPU-minutes."]}}